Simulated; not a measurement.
{"formula": "KU3O9", "space_group": "Cmmm", "property": "relaxed structure and formation energy", "method": {"name": "r²SCAN+U (U = 1 eV on uranium)", "program": "dft", "known_error": "On oxides and halides of Ce and uranium in our tests, it missed measured formation enthalpies by 0.04 eV per atom on average."}, "notes": ["A learned potential took the relaxation's first steps, and DFT finished it. No distortion of lower symmetry was looked for, except any that an order of spins or orbitals brings, so the crystal may be unstable against one.", "The values with spin–orbit coupling rest on a further run, with no atom moved and the spins started along c. All the others leave it out.", "The hull is built from a list of measured and predicted phases of these elements, in the same method. Most of those were relaxed by a learned potential and then loosely by DFT, which in a few left the potential's cell as it was.", "The energies of the metals with a U, and of O₂, F₂ and Cl₂, each have a shift that is fitted to measured formation enthalpies.", "A label such as U1 counts that element's sites, in the structure's order.", "The formation energy is relative to bcc K, uranium's fitted energy and O₂'s fitted energy.", "The moments on uranium are the spins alone, without the orbital moment, which opposes the spin and is usually as large or larger. The real moments on uranium, and their order, may be quite different, or they may vanish.", "Uranium has no stable isotope, so this crystal is radioactive.", "Its gap is called direct or indirect in the zone of the magnetic cell, which is twice as large as the crystal's primitive cell and folds its bands.", "The formation energy isn't corrected for spin–orbit coupling.", "In our tests on UO₂, CeO₂ and CeF₃, the gap in r²SCAN+U was about 1 to 3 eV too narrow (against the measured gaps in Chen and Kaltsoyannis, J. Phys. Chem. C 126, 11426, 2022; Lukens et al., Chemical Science, 2023; and Itoh et al., Journal of Luminescence, 2009).", "With spin–orbit coupling a gap in r²SCAN+U is usually too narrow, so it needn't be nearer the real one than the gap without.", "r²SCAN+U can choose the wrong magnetic order, or give one to a crystal that really has none.", "With a U, an order of the f orbitals can distort a crystal far more than it really does."], "caution": "Some of these results are doubtful; see the notes after them.", "values": {"formation_energy_eV_per_atom": -3.16, "energy_above_hull_meV_per_atom": 32, "band_gap_eV": 1.46, "gap_is_direct": true, "least_direct_gap_eV": 1.46, "density_g_per_cm3": 6.34, "volume_Å3_per_atom": 18.09, "magnetic_order": "antiferromagnetic", "kind_of_order_is_decided_in_this_method": true, "net_moment_μB_per_formula_unit": 0.0, "band_gap_with_spin_orbit_eV": 1.03, "dimensions_of_bonding": 3, "is_polar": false, "nearest_neighbours_Å": {"U–O": 2.03, "K–O": 2.87}, "neighbours": {"K": "6 O (4 at 2.87 and 2 at 2.91 Å)", "U1": "6 O (2 at 2.08 and 4 at 2.18 Å) [UO₆ octahedron, angles 85 to 95°]", "U2": "6 O (2 at 2.03, 2 at 2.08 and 2 at 2.11 Å) [UO₆ octahedron, angles 87 to 93°]", "O1 and O2": "2 U at 2.08 Å (180° apart)", "O3 and O4": "2 U at 2.03 to 2.18 Å (145 to 149° apart) and 1 K at 2.87 to 2.91 Å"}, "lowest_mixture_of_other_formulas": [{"formula": "U3O8", "space_group": "Cmcm", "share_of_atoms": 0.423, "formation_energy_eV_per_atom": -3.374}, {"formula": "K2U2O7", "space_group": "P2_1", "share_of_atoms": 0.423, "formation_energy_eV_per_atom": -3.027, "structure_is_from": "the Materials Project"}, {"formula": "UO3", "space_group": "I4/mmm", "share_of_atoms": 0.154, "formation_energy_eV_per_atom": -3.15, "structure_is_from": "our own calculations"}], "energy_above_that_mixture_meV_per_atom": 32}, "structure": {"cell": {"a": 8.128, "b": 13.878, "c": 4.17}, "sites": [["K", "2a", 0, 0, 0], ["U", "2b", 0.5, 0, 0], ["U", "4e", 0.25, 0.25, 0], ["O", "2c", 0.5, 0, 0.5], ["O", "4f", 0.25, 0.25, 0.5], ["O", "4i", 0, 0.2097, 0], ["O", "8p", 0.1974, 0.3933, 0]], "relaxed_in": "r²SCAN+U (U = 1 eV on uranium)", "before_relaxation": {"source": "a calculated one, made by putting other elements into a structure from the Materials Project or the Crystallography Open Database and relaxing it with the learned potential PET-OMat", "space_group": "P6mm", "cell": {"a": 8.1, "c": 4.184}, "sites": [["K", "1a", 0, 0, 0], ["U", "3c", 0.5, 0, 0.0767], ["O", "3c", 0.5, 0, 0.5764], ["O", "6e", 0.2068, 0.7932, 0.0752]]}}, "notes_on_the_results": {"notes": ["The crystal's relaxation began in space group P6mm with 13 atoms in the primitive cell, and didn't keep that symmetry.", "Through its 6 O, each U shares corners with 6 U (U–O–U 145 to 180°). That count leaves out K.", "Another structure of this formula, one from Alexandria in space group Cmmm too but with its atoms arranged differently, lies 16 meV per atom above the crystal.", "Occupations of the f shells' natural orbitals, out of 1 for each spin, with U = 1 eV on uranium: U2, 0.32, 0.27, 0.26, 0.14 × 2, 0.13, 0.00 in both spins; U1, majority 0.99, 0.27, 0.20, 0.19, 0.08 × 2, 0.07 and minority 0.19, 0.16, 0.15, 0.08 × 2, 0.06, 0.00. These 5f orbitals are found without spin–orbit coupling, which would mix them, so the real states are combinations of them.", "The electrons with a U may settle in several states, and this is the lowest that a search found in this cell. The orbitals with a U have less symmetry than the starting structure, and the atoms were free to follow."]}, "run_times": {"relaxation_and_ground_state": ["The learned potential PET-OMat, first guess at the structure, which DFT may not use (13 atoms): 12 s on 4 vCPUs (AMD EPYC).", "r²SCAN+U single point, 13 runs: from 46 s (13 atoms, 32 k-points, light settings) to 2.3 min (13 atoms, 54 k-points, spin-polarised) on 4 vCPUs (Intel Xeon), summing to 19 min.", "r²SCAN+U single point, 2 runs (26 atoms, 24 k-points, spin-polarised, light settings): 44 to 64 s each on 16 vCPUs (Intel Xeon).", "r²SCAN+U search for the lowest filling of the orbitals, 3 runs (spin-polarised, light settings): from 42 s (26 atoms, 8 k-points) to 6.7 min (13 atoms, 12 k-points) on 4 vCPUs (Intel Xeon), summing to 12 min.", "r²SCAN+U relaxation, 6 runs (spin-polarised): from 71 s (13 atoms, 168 k-points, 2 steps) to 10 min (13 atoms, 105 k-points, 16 steps) on 16 vCPUs (Intel Xeon), summing to 20 min.", "r²SCAN+U single point with band energies, 3 runs (26 atoms, spin-polarised): from 30 s (16 k-points, bands at 11 k-points) to 4.3 min (90 k-points, bands at 61 k-points) on 16 vCPUs (Intel Xeon), summing to 6.4 min.", "r²SCAN+U+SOC single point with band energies, 2 runs (26 atoms, 16 k-points): 4.1 min (bands at 11 k-points) and 21 min (with a search for the band edges over many further k-points) on 16 vCPUs (Intel Xeon).", "Together these used 16 vCPU-hours."]}}